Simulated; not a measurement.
{"formula": "Ga4SnS7", "space_group": "Pc", "property": "relaxed structure and ground state", "method": {"name": "PBE", "program": "VASP 6.6.1", "in_general": "The crystal is relaxed with density functional theory in VASP, a plane-wave PAW code, using PBE, a GGA functional, with spin. DFT starts from a learned potential's guess (PET-MAD or PET-OMat) where that lies near the starting structure, and from the starting structure too where the guess goes far. A few collinear magnetic orders are tried wherever a moment survives, and the relaxation keeps the starting symmetry unless such an order lowers it. All this is at 0 K, for perfectly ordered crystals, without zero-point energy, spin–orbit coupling, a Hubbard U or long-range dispersion forces. VASP gives the energies, forces and stresses, and our own optimiser moves the atoms and the cell, with the stress corrected for the finite cutoff."}, "structure": {"cell": {"a": 7.388, "b": 6.506, "c": 12.68, "beta": 106.08}, "sites": [["Ga", "2a", 0, 0.0566, 0], ["Ga", "2a", 0.2476, 0.4275, 0.5055], ["Ga", "2a", 0.3665, 0.2448, 0.2392], ["Ga", "2a", 0.5012, 0.0689, 0.0008], ["Sn", "2a", 0.8416, 0.3604, 0.1944], ["S", "2a", 0.0895, 0.0615, 0.1905], ["S", "2a", 0.2144, 0.2405, 0.9275], ["S", "2a", 0.3676, 0.4239, 0.6889], ["S", "2a", 0.4748, 0.2643, 0.433], ["S", "2a", 0.5977, 0.0541, 0.1912], ["S", "2a", 0.7324, 0.2556, 0.958], ["S", "2a", 0.9614, 0.2726, 0.4354]], "relaxed_in": "PBE", "starting_structure": "a measured one from the Crystallography Open Database", "before_relaxation": {"space_group": "Pc", "cell": {"a": 7.269, "b": 6.361, "c": 12.408, "beta": 106.56}, "sites": [["Ga", "2a", 0, 0.0627, 0], ["Ga", "2a", 0.2514, 0.4225, 0.5097], ["Ga", "2a", 0.3738, 0.2488, 0.2437], ["Ga", "2a", 0.5075, 0.0757, 0.0021], ["Sn", "2a", 0.8498, 0.3801, 0.1976], ["S", "2a", 0.0915, 0.0692, 0.1931], ["S", "2a", 0.2169, 0.2449, 0.9285], ["S", "2a", 0.368, 0.4135, 0.6951], ["S", "2a", 0.4828, 0.2634, 0.4391], ["S", "2a", 0.6094, 0.0647, 0.1948], ["S", "2a", 0.7327, 0.2652, 0.9536], ["S", "2a", 0.9613, 0.2716, 0.4375]]}}, "values": {"volume_Å3_per_atom": 24.4, "density_g_per_cm3": 3.53, "formation_energy_eV_per_atom": -0.65, "band_gap_eV": 2.17, "least_direct_gap_eV": 2.33, "magnetic_order": "none"}, "measured": ["Measured at an unlisted temperature: a = 7.269 Å, b = 6.361 Å, c = 12.408 Å and β = 106.56° (Luo et al., Chemistry of Materials, 2014; COD 4001920). The relaxed volume is 6.5% larger. In the measured cell, the relaxed fractional coordinates put every atom within 0.13 Å of its measured place."], "notes_on_the_results": {"notes": ["Relaxed Ga₄SnS₇: space group Pc, 24 atoms in the primitive cell, 24.40 Å³ per atom, 3.53 g/cm³", "Neighbours: Ga1, Ga2, Ga3 and Ga4 have 4 S at 2.25 to 2.38 Å [GaS₄ tetrahedron, angles 102 to 120°]. Sn has 4 S (2 at 2.68, 1 at 2.96 and 1 at 2.99 Å) [SnS₄, all to one side, with angles of 79 to 156°]. S1, S5, S6 and S7 have 2 Ga at 2.28 to 2.32 Å (102 to 107° apart) and 1 Sn at 2.68 to 2.99 Å. S2 and S4 have 3 Ga at 2.32 to 2.38 Å. S3 has 2 Ga at 2.25 Å (105° apart). The shortest Ga–Sn distance is 3.54 Å and Ga–Ga 3.56 Å.", "Formation energy: −0.650 eV per atom, from α-Ga (space group Cmce), grey Sn (space group Fd-3m) and orthorhombic S₈ (space group Fddd).", "Magnetism: no moments survive from a start with parallel spins.", "Band gap (PBE): 2.17 eV, indirect, from the zone-boundary point k = (0.5, 0, 0) to Γ. The least direct gap is 2.33 eV, at Γ. Here k is in the reciprocal axes of the conventional cell."]}, "run_times": {"this_calculation": ["The learned potential PET-MAD, first guess at the structure, which DFT may not use (24 atoms): 11 s on 4 vCPUs (AMD EPYC).", "VASP, PBE single point, 2 runs (24 atoms): 1.7 min (12 k-points, spin-polarised, light settings) and 2.2 min (36 k-points) on 32 vCPUs (AMD EPYC).", "The learned potential PET-OMat, finite-difference Hessian to precondition DFT's relaxation (24 atoms): 11 s on 4 vCPUs (AMD EPYC).", "VASP, PBE relaxation (24 atoms, 12 k-points, 4 steps): 2.4 min on 32 vCPUs (AMD EPYC).", "VASP, PBE single point with band energies (24 atoms, 18 k-points, bands at 90 k-points): 5.1 min on 32 vCPUs (Intel Xeon).", "Together these used 6.1 vCPU-hours."]}}